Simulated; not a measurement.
{"formula": "NaNd3GeS7", "space_group": "P6_3", "property": "elastic stiffness", "method": {"name": "r²SCAN, from the stresses under strains of about 1% with the atoms relaxed, at 0 K", "program": "our DFT code", "known_error": "In our tests of r²SCAN on semiconductors and insulators without moments, the bulk modulus was typically 6% from the measured one (167 crystals), and the shear modulus 4%, mostly too high (57)."}, "notes": ["The constants are the independent ones, in Voigt's notation, with x along a and y in the plane of a and b.", "The first three moduli are a polycrystal's, as Hill's means of Reuss's and Voigt's bounds, and they give the sound speeds and the Debye temperature. The hydrostatic bulk modulus is a single crystal's, in the limit of zero pressure. The minimum conductivity is Cahill's estimate of what vibrations alone would carry in the same solid fully disordered, at high temperature, and isn't the crystal's.", "An elastically stable crystal can still have unstable vibrations.", "With 4f held in the core, any softening from those electrons' order or their response to a strain is left out. In our tests on 19 such crystals of trivalent lanthanides, eight of them elements, the bulk modulus was typically 4% from the measured one.", "The remaining notes are on the crystal's structure and ground state.", "Nd is calculated as trivalent, with its 4f electrons held in the core, so their moment and levels are left out. Its PAW file is pslibrary's, regenerated with an added f projector that was set by agreement with VASP.", "The gap in r²SCAN is usually too narrow, but the 4f levels that are left out, above all Pr's and Tb's, can really lie inside a wide gap, and make the real one narrower still."], "structure": {"cell": {"a": 10.282, "c": 5.846}, "sites": [["Na", "2a", 0, 0, 0], ["Nd", "6c", 0.127, 0.3603, 0.2702], ["Ge", "2b", "1/3", "2/3", 0.8542], ["S", "2b", "1/3", "2/3", 0.4806], ["S", "6c", 0.0915, 0.2576, 0.7482], ["S", "6c", 0.1075, 0.5874, 0.0082]], "relaxed_in": "r²SCAN", "starting_structure": "a calculated one from the Materials Project"}, "values": {"bulk_modulus_GPa": 67.3, "shear_modulus_GPa": 35.5, "young_modulus_GPa": 90.5, "poisson_ratio": 0.28, "elastically_stable": true, "elastic_constants_GPa": {"C11": 112, "C12": 37.4, "C13": 52.2, "C33": 97.8, "C44": 42.2}, "density_g_per_cm3": 4.67, "hydrostatic_bulk_modulus_GPa": 67.3, "bulk_modulus_bounds_GPa": [67.3, 67.3], "shear_modulus_bounds_GPa": [34.5, 36.4], "universal_anisotropy_index": 0.27, "bulk_over_shear_modulus": 1.9, "young_moduli_along_x_y_z_GPa": [83.4, 83.4, 61.4], "linear_compressibilities_along_x_y_z_per_TPa": [4.96, 4.96, 4.93], "longitudinal_sound_speed_km_per_s": 4.95, "transverse_sound_speed_km_per_s": 2.76, "mean_sound_speed_km_per_s": 3.07, "debye_temperature_K": 325, "minimum_lattice_thermal_conductivity_W_per_m_K": 0.73}, "measured": ["Measured: density 4.905 g/cm³ (hexagonal, single crystal, calculated from X-ray cell)."], "ground_state": {"method": "r²SCAN", "program": "our DFT code", "energy_above_hull_meV_per_atom": 3, "magnetic_order_without_4f_moments": "none"}, "run_times": {"this_property": ["Our DFT code, r²SCAN relaxation in a fixed cell for the elastic constants, 5 runs (24 atoms, 45 k-points): from 34 s (3 steps) to 96 s (5 steps) on 16 vCPUs (AMD EPYC), summing to 4.5 min."]}}